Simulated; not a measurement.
{"formula": "Y6Ir5Ag", "space_group": "Immm", "property": "relaxed structure and formation energy", "method": {"name": "r²SCAN", "program": "our DFT code", "known_error": "On alloys and other crystals with few anions or none in our tests, it missed measured formation enthalpies by 0.05 eV per atom and volumes by 1.5% on average. Its competing phases and elements may have used any of our builds. Put on one zero, their energies agreed within 0.13 meV per atom in nine of ten, but about one magnetic run in fifty ended in another state."}, "notes": ["A learned potential took the relaxation's first steps, and DFT finished it. No distortion of lower symmetry was looked for, except any that an order of spins or orbitals brings, so the crystal may be unstable against one.", "The values with spin–orbit coupling rest on a further run, with no atom moved. All the others leave it out. In our tests on six compounds, our DFT code and VASP differed by 0.01 eV per atom on average in the coupling's effect on the formation energy.", "The hull is built from a list of measured and predicted phases of these elements, in the same method. Most of those were relaxed by a learned potential and then loosely by DFT, which in a few left the potential's cell as it was.", "In our tests the cohesive energies of 22 transition metals missed by 0.4 eV per atom on average, and a compound carries its elements' errors in proportion.", "The states at the Fermi level are averaged over about 0.1 eV.", "A label such as Y1 counts that element's sites, in the structure's order.", "The formation energy is relative to hcp Y (ferromagnetic in r²SCAN, unlike the real metal; the moments lower that metal by about 40 meV per Y atom), fcc Ir and fcc Ag.", "Our list of phases has no other structure of this formula, so none was compared."], "values": {"formation_energy_eV_per_atom": -0.793, "energy_above_hull_meV_per_atom": 7, "cohesive_energy_eV_per_atom": 6.06, "band_gap_eV": 0.0, "states_at_fermi_level_per_eV_per_atom": 0.42, "unenhanced_sommerfeld_coefficient_mJ_per_K2_per_mol_of_atoms": 0.98, "density_g_per_cm3": 10.86, "volume_Å3_per_atom": 20.43, "magnetic_order": "none", "formation_energy_with_spin_orbit_eV_per_atom": -0.771, "band_gap_with_spin_orbit_eV": 0.0, "states_at_fermi_level_with_spin_orbit_per_eV_per_atom": 0.42, "dimensions_of_bonding": 3, "is_polar": false, "nearest_neighbours_Å": {"Y–Ir": 2.95, "Y–Ag": 3.01}, "neighbours": {"Y1": "6 Ir (4 at 2.95 and 2 at 2.99 Å), 2 Ag at 3.01 Å and 6 Y (1 at 3.28, 1 at 3.48 and 4 at 3.51 Å)", "Y2": "7 Ir at 2.96 to 3.02 Å, 1 Ag at 3.04 Å and 6 Y at 3.34 to 3.51 Å", "Ir1": "8 Y (4 at 2.95 and 4 at 3.02 Å), 2 Ag at 3.38 Å and 4 Ir at 3.47 Å", "Ir2": "8 Y (2 at 2.95, 2 at 2.96 and 4 at 2.97 Å) and 6 Ir (2 at 3.38, 2 at 3.47 and 2 at 3.50 Å)", "Ir3": "8 Y (2 at 2.96, 2 at 2.99 and 4 at 3.00 Å), 4 Ir (2 at 3.38 and 2 at 3.50 Å) and 2 Ag at 3.45 Å", "Ag": "8 Y (4 at 3.01 and 4 at 3.04 Å) and 6 Ir (2 at 3.38 and 4 at 3.45 Å)"}, "lowest_mixture_of_other_formulas": [{"formula": "Y4Ir3Ag", "space_group": "R-3m", "share_of_atoms": 0.667, "formation_energy_eV_per_atom": -0.769, "structure_is_by_analogy": true}, {"formula": "Y4Ir3", "space_group": "R-3m", "share_of_atoms": 0.233, "formation_energy_eV_per_atom": -0.859, "structure_is_from": "Alexandria"}, {"formula": "YIr2", "space_group": "Fd-3m", "share_of_atoms": 0.1, "formation_energy_eV_per_atom": -0.872, "structure_is_from": "the Materials Project"}], "energy_above_that_mixture_meV_per_atom": 7}, "structure": {"cell": {"a": 4.91, "b": 6.768, "c": 14.753}, "sites": [["Y", "4g", 0, 0.2426, 0], ["Y", "8l", 0, 0.2533, 0.3298], ["Ir", "2b", 0, 0.5, 0.5], ["Ir", "4i", 0, 0, 0.1663], ["Ir", "4j", 0.5, 0, 0.3357], ["Ag", "2c", 0.5, 0.5, 0]], "relaxed_in": "r²SCAN", "before_relaxation": {"source": "a guess, made by putting other elements into another crystal's structure, and relaxing or resizing it with learned potentials", "space_group": "Immm", "cell": {"a": 4.885, "b": 6.835, "c": 14.661}, "sites": [["Y", "4g", 0, 0.2421, 0], ["Y", "8l", 0, 0.2538, 0.3298], ["Ir", "2b", 0, 0.5, 0.5], ["Ir", "4i", 0, 0, 0.1658], ["Ir", "4j", 0.5, 0, 0.3358], ["Ag", "2c", 0.5, 0.5, 0]]}}, "notes_on_the_results": {"notes": ["The relaxed crystal is itself among the listed phases, one built by analogy with a form of Y₆Ir₅Cu.", "No lower state came from starting with parallel spins. The first, coarse run had moments, which died in the relaxation."]}, "run_times": {"relaxation_and_ground_state": ["The learned potential PET-MAD, first guess at the structure, which DFT may not use (12 atoms): 13 s on 4 vCPUs (AMD EPYC).", "Our DFT code, r²SCAN single point, 4 runs (12 atoms): from 11 s (144 k-points, light settings) to 20 s (144 k-points, spin-polarised, light settings) on 4 vCPUs (AMD EPYC), summing to 69 s.", "Our DFT code, r²SCAN single point (12 atoms, 432 k-points): 10 s on 16 vCPUs (AMD EPYC).", "Our DFT code, r²SCAN relaxation, 3 runs (12 atoms): from 18 s (432 k-points, 4 steps) to 40 s (160 k-points, spin-polarised, 10 steps) on 16 vCPUs (AMD EPYC), summing to 94 s.", "Our DFT code, r²SCAN single point with band energies (12 atoms, 200 k-points, bands at 171 k-points): 13 s on 16 vCPUs (AMD EPYC).", "Our DFT code, r²SCAN single point with density of states (12 atoms, 72 k-points, 576-point k-mesh for the density of states): 12 s on 16 vCPUs (AMD EPYC).", "Our DFT code, r²SCAN+SOC single point with density of states (12 atoms, 72 k-points, 576-point k-mesh for the density of states): 29 s on 16 vCPUs (AMD EPYC).", "Together these used 48 vCPU-minutes."]}}